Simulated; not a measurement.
{"about": "The threshold displacement energy is the least kinetic energy that one atom of a crystal has to be given for a defect to be left behind. It decides which ions and electrons damage the crystal in plasma etching, ion implantation and electron microscopy, and it depends strongly on the direction of the kick.", "case": "O, bonded to 2 Si, in Si2N2O (sinoite structure), kicked in one direction (random direction 5, along [−0.15 1 0.99], 64° from pointing at a bonded neighbour)", "series": ["Displacing O, bonded to 2 Si, in Si2N2O (sinoite structure), as the kick's direction (indexed in axes of about 8.9, 5.5 and 4.8 Å) changes", "Displacing an atom Z, bonded to 2 A, in crystals A2X2Z of the sinoite structure, with the kick's direction fixed (random direction 5, along [−0.15 1 0.99], 64° from pointing at a bonded neighbour), as the crystal changes"], "method": "Born–Oppenheimer molecular dynamics in r²SCAN, in VASP (plane waves to 400 eV, the PAW files Si_GW, N_GW_new, O_GW_new, the Γ point alone, no spin, and Gaussian smearing of 0.1 eV), in a cell of 200 atoms at the lattice constants of r²SCAN. One atom of the relaxed crystal is given the kick, and our own velocity Verlet integrator moves the atoms on VASP's forces. Friction on the half of the atoms that lie farthest from the kick stands in for the rest of the crystal. A trajectory ends once every atom is back on a site of its own element, though not necessarily its first one, or once the damage has stopped changing. What is left is then relaxed, and counts as damage if an atom is still out of place and the cell lies over 0.5 eV above the perfect one. The kick is raised in strides of 20%, or more while no atom gets far, and the first stride that leaves damage is halved. Where an atom first went over 1.8 bonds and came back, at under two thirds of the threshold, the kicks 9.5% on either side are tried too.", "limits": "The nuclei are classical and start at rest, with no thermal or zero-point motion, which would blur the threshold. The electrons stay in their lowest state without spin, so excited states and doping play no part. The cell as a whole is neutral, though a vacancy and an interstitial in it can take opposite charges. Damage counts as lasting if it's still there at the end, however small the barrier to its healing, so much of it may not survive at room temperature. A stronger kick doesn't always leave more damage, and a narrow window of damage can be missed between the kicks that were tried, or below them.", "tests_of_the_method": "The cell's size, the friction and the rules for ending a trajectory were tested without DFT, on 180 thresholds in eight classical models of Si, diamond, SiC, GaN, CdTe, quartz and MgO, against longer runs in cells of about 4,000 atoms with no friction, and with the damage relaxed in both. Of the thresholds for any damage, 60% were the same and 86% within 20%, but 8% differed by over a factor of 1.5, and those for a vacancy and an interstitial did about as well. In the same models a search in steps of 9.5% found a lower window of damage in a tenth of the cases, a median 30% lower. The PAW files' errors at short range are from two free atoms' energy in r²SCAN, in VASP at 400 eV, less that with all electrons, in PySCF. Of 24 relaxed vacancy–interstitial pairs that were drawn at random (in Al2O3, AlN, GaAs, Ge, MgO, Si3N4, SiC, SiGe, SiO2), and run for 0.5 ps at about 250 K, 24 lasted. ", "lab_check": "In oxides this method missed its check against measurements. It sets r²SCAN's least threshold for a vacancy and an interstitial, over 10 to 16 directions, against one study's least threshold for each atom, as measured by irradiation with electrons: Al in Al2O3, 16.4 against 18 eV (−9%, Radiation Effects 74, 181 (1983)); O in Al2O3, 21.6 against 76 eV (−72%, Radiation Effects 74, 181 (1983)); O in MgO, 19.7 against 49 eV (−60%, J. Chem. Phys. 90, 807 (1989)). Other measurements for O in Al2O3 run from 40 to 90 eV. The median error is 60%, against a pass mark of 25%. Of the 3 pairs whose measured values differ by a factor of 1.5 or more, 3 are in the right order, against a mark of 80%, and the error in their log ratios is 81% of those ratios' size, against a mark of 50%. That is 3 of the 6 atoms that were planned, and the rest were left out for their cost and their little use in chips. Our damage may be among any element and has to last only a picosecond or less, whereas a measurement is put down to one element, and sees only defects that last far longer. The cause of the miss isn't known. These lowest pairs were each run for 0.5 ps at about 280 K and at 890 K. That of O in Al2O3 healed in one of its two runs, but the next lowest, at 23.7 eV, lasted, as did the other two.", "crystal_in_r²SCAN": {"name": "Si2N2O (sinoite structure)", "axes_in_which_directions_are_indexed_Å": {"a": [8.882, 0.0, 0.0], "b": [0.0, 5.493, 0.0], "c": [0.0, 0.0, 4.853]}, "volume_per_atom_Å³": 11.84, "masses_Da": {"Si": 28.08, "N": 14.01, "O": 16.0}, "shortest_distance_between_the_supercell's_images_Å": 14.3, "the_struck_atom's_bonds_Å": {"Si": [1.63, 1.63]}, "the_struck_atom's_Bader_charge": -1.63, "mean_Bader_charges": {"Si": 3.12, "N": -2.3, "O": -1.63}}, "direction": {"name": "random direction 5, along [−0.15 1 0.99], 64° from pointing at a bonded neighbour", "unit_vector": [-0.176, 0.74, 0.65], "atoms_near_its_line": [{"element": "Si", "ahead_Å": 0.15, "aside_Å": 1.62}, {"element": "Si", "ahead_Å": 0.7, "aside_Å": 1.47}, {"element": "O", "ahead_Å": 3.32, "aside_Å": 0.65}, {"element": "Si", "ahead_Å": 3.5, "aside_Å": 1.19}]}, "threshold_displacement_energy_in_r²SCAN": {"for_any_lasting_damage": {"eV": 15.0, "between_eV": [14.3, 15.7]}, "for_a_vacancy_and_an_interstitial": {"eV": 15.0, "between_eV": [14.3, 15.7]}, "about": "Each is the middle of the two kicks that it lies between. The second needs an empty site: one that is left over when as many sites as possible are each given an atom of their own, within 0.8 of their shortest bond, or 0.65 for an atom of another element that has a nearer site. In this open network, an atom with up to four neighbours also fills its first site while it keeps half of them, and has no bond to its own element. And a left-over site with up to four neighbours counts as empty only if the changes in all the atoms' coordination numbers, taken without sign and with 2 more for each bond between anions, add up to more than its own number of neighbours. Otherwise the network is taken to have only switched bonds. The second is usually sought up to three times the first, or 153 eV. The first also counts switched bonds and swapped atoms, if they cost over 0.5 eV. Either counts damage among any of the crystal's elements, and not only the struck one."}, "kicks_tried_in_r²SCAN": [{"kick_eV": 11.9, "outcome": "no damage: the crystal healed", "farthest_move_of_the_struck_atom_Å": 1.96, "most_kinetic_energy_of_another_atom_eV": 2.3, "fs": 87, "steps": 49, "drift_in_energy_as_percent_of_the_kick": 1.8}, {"kick_eV": 14.3, "outcome": "no damage: the crystal healed", "farthest_move_of_the_struck_atom_Å": 2.4, "most_kinetic_energy_of_another_atom_eV": 3.0, "fs": 162, "steps": 78, "drift_in_energy_as_percent_of_the_kick": 2.7}, {"kick_eV": 15.7, "outcome": "damage (empty sites: 1 O; atoms between sites or sharing one: 2 O)", "farthest_move_of_the_struck_atom_Å": 3.41, "most_kinetic_energy_of_another_atom_eV": 3.0, "stored_energy_eV": 8.48, "fs": 224, "steps": 87, "drift_in_energy_as_percent_of_the_kick": -0.1}, {"kick_eV": 17.2, "outcome": "damage (empty sites: 1 O; atoms between sites or sharing one: 1 N and 1 O)", "farthest_move_of_the_struck_atom_Å": 4.09, "most_kinetic_energy_of_another_atom_eV": 3.3, "stored_energy_eV": 7.38, "fs": 301, "steps": 115, "drift_in_energy_as_percent_of_the_kick": 3.0}], "course_of_the_weakest_damaging_kick_in_r²SCAN": {"kick_eV": 15.7, "columns": ["fs", "the struck atom's distance from its site, Å", "its kinetic energy, eV", "the cell's potential energy, eV"], "rows": [[2.45, 0.34, 15.19, 0.51], [4.09, 0.55, 14.48, 1.21], [5.74, 0.77, 13.66, 1.95], [8.3, 1.09, 12.02, 3.41], [12.88, 1.58, 7.56, 7.33], [18.48, 2.02, 3.44, 10.39], [28.48, 2.48, 1.44, 10.26], [41.82, 2.91, 0.76, 12.33], [62.89, 3.39, 0.25, 12.89], [93.68, 3.16, 0.08, 11.96], [138.55, 2.82, 0.05, 11.32], [209.64, 2.67, 0.15, 10.75]], "highest_potential_energy": {"eV": 13.22, "as_percent_of_the_kick": 84, "fs": 66.4, "the_struck_atom's_distance_from_its_site_Å": 3.41}, "most_kinetic_energy_of_another_atom": {"element": "O", "eV": 3.0, "fs": 28.5}, "closest_approaches_Å": {"N–N": 2.59, "N–O": 2.21, "N–Si": 1.61, "O–O": 1.29, "O–Si": 1.49, "Si–Si": 2.34}, "error_of_the_PAW_files_for_two_free_atoms_that_close_as_percent_of_the_kick": {"N–Si": 0.1, "O–O": 0.3, "O–Si": 0.4}}, "what_it_leaves_in_r²SCAN": {"kick_eV": 15.7, "the_struck_atom_ends": "sharing a site of O with an atom of O, 2.8 Å from its start", "empty_sites": [{"element": "O", "from_the_struck_atom's_site_Å": 0.0}], "atoms_out_of_place": 2, "those_atoms": [{"atom": "the struck O (number 8)", "moved_Å": 2.8, "nearest_site": "O", "from_that_site_Å": 1.13, "from_the_nearest_empty_site_or_its_periodic_image_Å": 2.8, "shares_that_site_with_number": 19, "neighbours_Å": [["O", 1.54], ["Si", 1.89]]}, {"atom": "another O (number 19)", "moved_Å": 0.46, "nearest_site": "O", "from_that_site_Å": 0.46, "from_the_nearest_empty_site_or_its_periodic_image_Å": 3.82, "shares_that_site_with_number": 8, "neighbours_Å": [["O", 1.54], ["Si", 1.71], ["Si", 1.77]]}], "atoms_that_took_a_like_atom's_site": 0, "stored_energy_eV": 8.48, "stored_as_percent_of_the_kick": 54}, "energies_by_method": {"about": "Single points in VASP, without spin, on the r²SCAN structures from the kick of 15.7 eV, each less the perfect cell's energy in the same method. They show how far the methods agree on the energies behind the threshold, and aren't thresholds themselves.", "potential_energy_of_its_highest_frame": {"r²SCAN": {"eV": 13.22}, "PBEsol": {"eV": 12.09, "percent_over_r²SCAN": -8.6}, "RPBE": {"eV": 12.06, "percent_over_r²SCAN": -8.8}, "HSE06": {"eV": 13.75, "percent_over_r²SCAN": 4.0}, "with_other_settings": {"r²SCAN on four k-points": {"eV": 13.22, "percent_over_r²SCAN": 0.0}}, "the_methods_agree_on_its_sign": true}, "energy_stored_in_the_relaxed_damage": {"r²SCAN": {"eV": 8.48}, "PBEsol": {"eV": 7.7, "percent_over_r²SCAN": -9.3}, "RPBE": {"eV": 7.66, "percent_over_r²SCAN": -9.7}, "HSE06": {"eV": 8.49, "percent_over_r²SCAN": 0.1}, "with_other_settings": {"r²SCAN on four k-points": {"eV": 8.49, "percent_over_r²SCAN": 0.1}}, "the_methods_agree_on_its_sign": true}, "spin": "In r²SCAN, a start from parallel moments on the atoms around the damage finds no lower state with spin."}, "projectiles_from_r²SCAN's_threshold_for_any_damage": {"about": "The least energy with which each could hand a free atom of this element 15.0 eV, in one head-on collision. These aren't a real ion's thresholds: it loses energy on its way in and pushes on several atoms at once, but in a compound can hand on more by way of another element's atom.", "ions_eV": {"H": 67.3, "He": 23.4, "B": 15.6, "F": 15.1, "Ar": 18.4, "As": 25.9, "Xe": 38.7}, "electron_keV": 99.7}, "structures": {"about": "Lengths are in Å, positions are Cartesian, and atoms are counted from 0.", "primitive_cell": {"symbols": ["Si", "Si", "Si", "Si", "N", "N", "N", "N", "O", "O"], "cell": [[4.4412, -2.7465, 0.0], [4.4412, 2.7465, 0.0], [0.0, 0.0, 4.8528]], "positions": [[1.5688, -0.8306, 0.0012], [7.3137, 0.8306, 2.4276], [7.3137, -0.8306, 0.0012], [1.5688, 0.8306, 2.4276], [1.9322, -0.6825, 1.6759], [6.9502, 0.6825, 4.1023], [6.9502, -0.6825, 1.6759], [1.9322, 0.6825, 4.1023], [4.4412, 1.5741, 4.5989], [4.4412, -1.5741, 2.1725]]}, "struck_atom_of_the_primitive_cell": 8, "supercell_in_primitive_vectors": [[2, 0, 2], [-2, -1, 1], [2, -2, -2]], "struck_atom_of_the_supercell": {"number": 8, "starts_at": [-4.442, 1.572, 9.448]}, "supercell_after_the_kick_of_15.7_eV": {"symbols": ["Si", "Si", "Si", "Si", "N", "N", "N", "N", "O", "O", "Si", "Si", "Si", "Si", "N", "N", "N", "N", "O", "O", "Si", "Si", "Si", "Si", "N", "N", "N", "N", "O", "O", "Si", "Si", "Si", "Si", "N", "N", "N", "N", "O", "O", "Si", "Si", "Si", "Si", "N", "N", "N", "N", "O", "O", "Si", "Si", "Si", "Si", "N", "N", "N", "N", "O", "O", "Si", "Si", "Si", "Si", "N", "N", "N", "N", "O", "O", "Si", "Si", "Si", "Si", "N", "N", "N", "N", "O", "O", "Si", "Si", "Si", "Si", "N", "N", "N", "N", "O", "O", "Si", "Si", "Si", "Si", "N", "N", "N", "N", "O", "O", "Si", "Si", "Si", "Si", "N", "N", "N", "N", "O", "O", "Si", "Si", "Si", "Si", "N", "N", "N", "N", "O", "O", "Si", "Si", "Si", "Si", "N", "N", "N", "N", "O", "O", "Si", "Si", "Si", "Si", "N", "N", "N", "N", "O", "O", "Si", "Si", "Si", "Si", "N", "N", "N", "N", "O", "O", "Si", "Si", "Si", "Si", "N", "N", "N", "N", "O", "O", "Si", "Si", "Si", "Si", "N", "N", "N", "N", "O", "O", "Si", "Si", "Si", "Si", "N", "N", "N", "N", "O", "O", "Si", "Si", "Si", "Si", "N", "N", "N", "N", "O", "O", "Si", "Si", "Si", "Si", "N", "N", "N", "N", "O", "O"], "cell": [[8.8825, -5.4931, 9.7056], [-13.3237, 2.7465, 4.8528], [0.0, -10.9861, -9.7056]], "positions": [[-7.3, -0.83, 4.86], [-1.65, 0.84, 7.31], [-1.58, -0.83, 4.86], [-7.22, 0.84, 7.31], [-6.93, -0.68, 6.54], [-2.16, 0.68, 8.96], [-1.95, -0.68, 6.54], [-6.7, 0.68, 8.96], [-4.17, 4.02, 10.78], [-4.44, -1.59, 7.0], [-7.3, -6.35, -0.02], [-1.5, -4.65, 2.44], [-1.57, -6.34, 0.0], [-7.34, -4.67, 2.43], [-6.99, -6.19, 1.67], [-1.91, -4.8, 4.1], [-1.8, -6.18, 1.7], [-6.96, -4.82, 4.1], [-4.44, -3.93, 4.6], [-4.53, -6.85, 2.57], [-2.86, -3.59, 0.01], [2.93, -1.9, 2.45], [2.89, -3.58, 0.0], [-2.87, -1.93, 2.43], [-2.48, -3.44, 1.68], [2.51, -2.05, 4.11], [2.58, -3.42, 1.68], [-2.52, -2.06, 4.11], [-0.01, -1.17, 4.61], [0.06, -4.24, 2.21], [-2.87, -3.58, 4.85], [2.9, -1.89, 7.29], [2.93, -3.55, 4.86], [-2.88, -1.93, 7.28], [-2.5, -3.44, 6.53], [2.47, -2.05, 8.95], [2.56, -3.42, 6.54], [-2.54, -2.08, 8.96], [-0.06, -1.08, 9.43], [0.02, -4.3, 7.02], [-2.88, -3.6, 9.7], [2.85, -1.9, 12.12], [2.86, -3.56, 9.71], [-2.88, -1.93, 12.14], [-2.52, -3.44, 11.38], [2.5, -2.05, 13.8], [2.49, -3.42, 11.38], [-2.51, -2.07, 13.81], [-0.01, -1.18, 14.29], [0.0, -4.32, 11.87], [1.59, -0.84, 0.01], [7.33, 0.85, 2.41], [7.32, -0.82, -0.02], [1.59, 0.83, 2.42], [1.99, -0.68, 1.68], [6.99, 0.66, 4.08], [7.0, -0.67, 1.66], [1.93, 0.69, 4.1], [4.44, 1.56, 4.59], [4.52, -1.55, 2.29], [-2.88, -9.07, -4.87], [2.84, -7.41, -2.43], [2.87, -9.07, -4.85], [-2.88, -7.4, -2.43], [-2.56, -8.92, -3.18], [2.49, -7.55, -0.75], [2.47, -8.92, -3.18], [-2.55, -7.57, -0.75], [-0.01, -6.67, -0.3], [-0.06, -9.82, -2.6], [-3.14, -9.05, 0.02], [2.86, -7.41, 2.42], [2.83, -9.06, 0.01], [-2.86, -7.38, 2.36], [-2.62, -8.96, 1.69], [2.53, -7.55, 4.1], [2.46, -8.91, 1.68], [-2.45, -7.56, 4.06], [0.04, -6.63, 4.58], [-0.05, -9.8, 2.16], [-2.86, -9.04, 4.84], [2.88, -7.41, 7.29], [2.87, -9.07, 4.85], [-2.86, -7.41, 7.27], [-2.5, -8.92, 6.51], [2.5, -7.56, 8.96], [2.52, -8.92, 6.53], [-2.51, -7.55, 8.95], [0.0, -6.67, 9.45], [0.01, -9.79, 7.04], [1.56, -6.32, -4.86], [7.31, -4.67, -2.43], [7.31, -6.33, -4.85], [1.56, -4.66, -2.42], [1.91, -6.17, -3.18], [6.96, -4.81, -0.75], [6.93, -6.19, -3.17], [1.93, -4.8, -0.75], [4.46, -3.93, -0.27], [4.41, -7.08, -2.68], [1.55, -6.31, 0.0], [7.32, -4.68, 2.43], [7.31, -6.33, 0.0], [1.62, -4.64, 2.44], [1.93, -6.16, 1.68], [6.98, -4.83, 4.11], [6.94, -6.19, 1.68], [2.02, -4.8, 4.11], [4.52, -3.79, 4.57], [4.43, -7.09, 2.15], [1.61, -6.31, 4.86], [7.31, -4.68, 7.29], [7.32, -6.34, 4.86], [1.6, -4.65, 7.28], [1.96, -6.17, 6.53], [6.94, -4.83, 8.96], [6.96, -6.19, 6.53], [1.94, -4.81, 8.96], [4.43, -3.88, 9.45], [4.45, -7.05, 7.05], [1.57, -6.32, 9.71], [7.32, -4.67, 12.14], [7.32, -6.33, 9.72], [1.57, -4.66, 12.13], [1.94, -6.18, 11.38], [6.96, -4.8, 13.81], [6.94, -6.18, 11.39], [1.93, -4.81, 13.81], [4.44, -3.93, 14.24], [4.44, -7.11, 11.86], [6.1, -3.54, 4.85], [11.7, -1.92, 7.27], [11.67, -3.55, 4.85], [6.05, -1.91, 7.28], [6.4, -3.43, 6.53], [11.37, -2.07, 8.95], [11.36, -3.44, 6.53], [6.4, -2.08, 8.95], [8.88, -1.09, 9.46], [8.88, -4.32, 7.05], [1.56, -11.81, -4.85], [7.18, -10.16, -2.37], [7.6, -11.78, -4.84], [1.53, -10.15, -2.42], [1.93, -11.66, -3.17], [6.84, -10.33, -0.72], [7.06, -11.67, -3.16], [1.91, -10.29, -0.75], [4.4, -9.39, -0.23], [4.48, -12.51, -2.65], [1.52, -11.8, -0.01], [7.32, -10.16, 2.43], [7.3, -11.82, 0.02], [1.52, -10.15, 2.43], [1.89, -11.66, 1.67], [6.96, -10.3, 4.11], [6.95, -11.68, 1.69], [1.9, -10.29, 4.1], [4.43, -9.45, 4.58], [4.43, -12.56, 2.15], [1.55, -11.81, 4.85], [7.31, -10.16, 7.28], [7.32, -11.82, 4.85], [1.57, -10.15, 7.28], [1.92, -11.67, 6.52], [6.94, -10.32, 8.95], [6.97, -11.68, 6.53], [1.94, -10.32, 8.95], [4.44, -9.38, 9.47], [4.45, -12.5, 7.01], [5.96, -9.06, 0.03], [11.78, -7.41, 2.42], [11.78, -9.07, -0.02], [6.0, -7.41, 2.44], [6.37, -8.93, 1.69], [11.4, -7.56, 4.1], [11.42, -8.93, 1.66], [6.35, -7.56, 4.11], [8.88, -6.72, 4.59], [8.89, -9.81, 2.16], [6.0, -9.08, 4.85], [11.75, -7.42, 7.28], [11.76, -9.07, 4.85], [6.02, -7.42, 7.29], [6.36, -8.93, 6.53], [11.4, -7.56, 8.95], [11.39, -8.93, 6.52], [6.4, -7.57, 8.96], [8.89, -6.66, 9.49], [8.88, -9.78, 7.04], [6.01, -14.57, 0.01], [11.76, -12.89, 2.42], [11.75, -14.56, 0.0], [6.0, -12.91, 2.43], [6.38, -14.42, 1.68], [11.4, -13.05, 4.1], [11.4, -14.41, 1.68], [6.36, -13.04, 4.11], [8.88, -12.18, 4.57], [8.89, -15.34, 2.15]]}}, "run_times": ["r²SCAN relaxation of the crystal's own cell in VASP (10 atoms): 422 s on 16 vCPUs (Intel Xeon).", "r²SCAN relaxation in VASP (200 atoms): 617 s on 32 vCPUs (Intel Xeon).", "a leg of a r²SCAN trajectory in VASP, 9 runs (200 atoms): 731 to 3,713 s each on 32 vCPUs (AMD EPYC, Intel Xeon).", "r²SCAN relaxation after a trajectory, in VASP, 2 runs (200 atoms): 866 to 1,720 s each on 32 vCPUs (AMD EPYC, Intel Xeon).", "single points in VASP (r²SCAN, PBEsol, RPBE), 3 runs (200 atoms): 251 to 379 s each on 32 vCPUs (AMD EPYC, Intel Xeon).", "single point in VASP (r²SCAN), 4 runs (200 atoms): 375 to 1,371 s each on 32 vCPUs (AMD EPYC, Intel Xeon).", "single points in VASP (r²SCAN, HSE06), 3 runs (200 atoms): 1,224 to 2,163 s each on 32 vCPUs (AMD EPYC).", "r²SCAN single point in VASP, with Bader's charges by critic2 (200 atoms): 233 s on 32 vCPUs (AMD EPYC)."]}